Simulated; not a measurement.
{"formula": "Ba2SrWO6", "space_group": "R-3", "property": "point defect", "of": {"defect": "V on W's site"}, "method": {"name": "r²SCAN supercell at one k-point, searched from several starting structures in PBEsol, relaxed in VASP, given its energies by single points in our DFT code, corrected for its size, and set against HSE06's band edges", "program": "VASP 6.6.1 for the supercells' structures, with our DFT code for their energies, our DFT code for the band edges and the permittivity, and pydefect 0.10.1 for the correction", "known_error": "Twenty-nine levels of Ti to Cu, nearly all in tetrahedral semiconductors, were 0.2 eV from measured ones on average, but both in gaps of over 3.5 eV were 0.8 too high; formation energies were 0.5 eV off for Schottky and Frenkel pairs, nearly all in halides, and a like calculation of neutral oxygen vacancies was 0.8 eV off. All those tests but the oxygen vacancies' had VASP's energies for the supercells, and not our DFT code's. The cells weren't relaxed again in our DFT code, which would usually change the energies only slightly. A capture's relaxation and emission peak are more sensitive to that."}, "notes": ["Charges from +3 to −2 were calculated, in a supercell of 60 atoms whose images lie 10.4 Å apart. There, at one mean-value k-point, away from Γ, VASP relaxed 26 defect structures with PBEsol, and then, with r²SCAN, the best at each charge that the defect held. A relaxation stops, often at its first step in the second functional, once it is predicted to gain under 4 meV more in the first or 8 meV in the second, and that gain is counted. One that runs out of steps may have up to 50 meV left. The size correction (after Kumagai and Oba) uses a static permittivity of 21 to 43 by axis.", "Where V has a partly filled d or f shell, its levels are less sure, since r²SCAN misplaces such a shell.", "The remaining notes are on the crystal's structure and ground state.", "In a wide-gap oxide of Ti, V, Nb, Ta, Mo or W, the gap in r²SCAN is typically 0 to 15% below the measured edge of absorption, by our tests."], "caution": "Some of these results are doubtful; see the notes after them.", "structure": {"cell": {"a": 6.125, "c": 14.634}, "sites": [["Ba", "6c", 0, 0, 0.2525], ["Sr", "3a", 0, 0, 0], ["W", "3b", 0, 0, 0.5], ["O", "18f", 0.0444, 0.4612, 0.2426]], "relaxed_in": "r²SCAN", "starting_structure": "a calculated one from the Materials Project"}, "values": {"host_band_gap_eV": 4.44, "stable_charges": [2, 1, -1, -2], "transition_levels": [{"charges": "+2/+1", "above_valence_band_eV": 0.83, "below_conduction_band_eV": 3.61}, {"charges": "+1/-1", "above_valence_band_eV": 1.62, "below_conduction_band_eV": 2.81}, {"charges": "-1/-2", "above_valence_band_eV": 3.75, "below_conduction_band_eV": 0.69}], "formation_energy_with_fermi_level_at_valence_band_top_eV": {"+2": -0.51, "+1": 0.32, "0": 2.1, "-1": 3.57, "-2": 7.32}, "formation_energy_with_fermi_level_in_mid_gap_eV": 1.35, "growth_for_these_energies": {"favours_the_defect": "most", "chemical_potentials_from_elements_at_0_K_eV": {"V": -9.42, "W": -9.65}, "in_equilibrium_with": ["O₂ gas at 1000 K and 1 bar", "solid BaO from the Materials Project", "solid SrO from the Materials Project", "solid Ba₃V₂O₈ from the Materials Project"]}, "unpaired_electrons": {"+2": 1, "+1": 0, "-1": 0, "-2": 1}, "capture_of_a_carrier": {"charge_before": 0, "captures": "electron", "zero_phonon_line_eV": 2.97, "relaxation_energy_eV": 1.59, "mean_phonon_energy_meV": 54, "huang_rhys_factor": 29.5, "classical_barrier_to_nonradiative_capture_eV": 0.3, "emission_peak_if_radiative_eV": 1.37, "emission_width_at_300_K_eV": 0.78}}, "ground_state": {"method": "r²SCAN", "program": "our DFT code", "energy_above_hull_meV_per_atom": 0, "magnetic_order": "none"}, "notes_on_the_results": {"notes": ["Aligned by the mean electrostatic potential, HSE06's valence-band top lies 0.72 eV below r²SCAN's, and its conduction-band bottom 0.36 eV above r²SCAN's, whose gap is 3.36 eV with the supercell's settings. These values leave out spin–orbit coupling, which narrows the ground state's gap by 0.02 eV. Unless it is said below, a deep level stays put while those edges move, so its depth changes by that edge's shift.", "The formation energies and levels are from single points in our DFT code with r²SCAN, at the same k-point, on the structures that VASP relaxed: the perfect cell's and the defect's at charges of +3, +2, +1, 0, −1 and −2. The elements' energies are our DFT code's too, as the chemical potentials are. The structures, the spins, the orbitals that decide which states count and the relaxation that follows a capture are VASP's. So are r²SCAN's own gap and band edges above, and the energy by which the perfect crystal traps a carrier, which therefore compares only roughly with the energies here.", "The level (+1/−1) takes more than one electron at once (negative U), and there the charge 0 lies 0.15 eV higher.", "At a charge of −1, it has 6 O at 1.91 Å, where W had 6 O at 1.93 Å. At a charge of −2, with one unpaired electron and 93% of the atoms' spin on one V, it has 6 O at 1.94 to 1.98 Å, where W had 6 O at 1.93 Å. At a charge of +1, it has 6 O at 1.76 to 2.12 Å, where W had 6 O at 1.93 Å, and one O atom has moved 0.8 Å off its site, and two O have formed a bond of 1.50 Å. At a charge of +2, with one unpaired electron and 74% of the atoms' spin on two O, it has 5 O at 1.71 to 2.06 Å, where W had 6 O at 1.93 Å (of which 1 O is now 2.41 Å away), and lies 0.3 Å off the site, and one O atom has moved 1.1 Å off its site, and two O have formed a bond of 1.41 Å.", "At a charge of 0 the defect can capture an electron from the conduction-band bottom, which frees 2.97 eV. The atoms then move, by 4.8 amu^½ Å in mass-weighted distance, and give 1.59 eV to phonons, so the emission peaks at 1.37 eV. Of that relaxation, 0.40 eV is the correction for the cell's size, mostly for the ions' polarisation beyond it. The motion and its forces are only those within the cell. By the forces that set off that motion, the phonons' mean energy is 54 meV, and so the Huang–Rhys factor is 30. That makes the band 0.69 eV wide at half its height in the cold, and 0.78 eV at 300 K. The two states' parabolas cross 0.30 eV up, which is the classical barrier to capture without light. Any error in HSE06's gap passes into these energies. This capture is at the level (0/−1), 1.47 eV above the valence-band top and 2.97 eV below the conduction-band bottom. That isn't among the levels above, since the state at a charge of 0 misses being stable by 0.15 eV where it comes nearest. In that state, with one unpaired electron and 89% of the atoms' spin on two O, it has 6 O at 1.78 to 2.03 Å, where W had 6 O at 1.93 Å. Stiff modes rule the phonons' mean energy, so the Huang–Rhys factor is a lower bound. This isn't the light of a transition within V's own d or f shells, which wasn't calculated. The electron is taken from its band's edge, though by this method it first traps itself in this crystal, by 0.29 eV, which would lower the zero-phonon line by as much. In our tests in GaN, this method's emission peaks were 0.15 to 0.9 eV too low.", "With the Fermi level at the valence-band top, the formation energy is 0.64 eV at a charge of +3. By these runs that charge is never stable, and in a larger cell the defect may not keep it.", "O₂ is taken as no richer than at 1000 K and 1 bar, and all else is at 0 K. With the Fermi level less than 0.25 eV above the valence-band top, or less than 0.86 eV below the conduction-band bottom, its energy is below zero, so it would form until it had pushed the Fermi level back.", "By this method, the last hole at a charge of +2 is bound hardly more deeply, if at all, than one that traps itself in the perfect crystal, which gains 0.90 eV with its self-interaction avoided. So it may belong or pass to the host, and that charge may not be stable. This V has no valence electron left to give once the defect's charge is −1, so at +1 the further holes are on the host's atoms. Only the nearest neighbours are listed, so longer bonds may be left out. In such a compound of W, HSE06's gap may be too wide as well as too narrow, and the levels' depths err with it. The edges' error also passes into the formation energies of charged states, and of those with a shallow or localised carrier.", "Another form of this crystal is 1 meV per atom lower, so this one may be unstable to a distortion that this supercell can't hold."]}, "run_times": {"this_property": ["Our DFT code, r²SCAN single point (10 atoms, 4×4×4 k-mesh): 7 s on 4 vCPUs (AMD EPYC).", "Our DFT code, HSE06 single point with band energies (10 atoms, 3×3×3 k-mesh, bands at 2 k-points): 21 s on 16 vCPUs (AMD EPYC).", "Our DFT code, r²SCAN single point with band energies (10 atoms, 5×5×5 k-mesh, bands at 4 k-points): 6 s on 4 vCPUs (AMD EPYC).", "Our DFT code, r²SCAN DFPT Γ-point phonons, permittivity and Born charges with their ground state (10 atoms, 4×4×4 k-mesh, further k-points of its own for the field's response): 17 s on 16 vCPUs (AMD EPYC).", "pydefect, finite-size charge corrections, 30 runs: 2 to 5 s each on 4 vCPUs, summing to 79 s.", "Our DFT code, r²SCAN single point, 7 runs (60 atoms, 1 k-point): from 21 s (charged cell) to 72 s (spin-polarised, charged cell) on 4 vCPUs (Intel Xeon), summing to 4.1 min.", "Its runs, timed or not, include those on the perfect crystal, and any on an element, but not those behind its hull of competing phases."]}}